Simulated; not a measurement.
{"formula": "La2Cu2Si3", "space_group": "Cmcm", "property": "relaxed structure and formation energy", "method": {"name": "r²SCAN", "program": "dft", "known_error": "On alloys and other crystals with few anions or none in our tests, it missed measured formation enthalpies by 0.05 eV per atom and volumes by 1.5% on average. Its competing phases and elements may have used any of our builds. Put on one zero, their energies agreed within 0.13 meV per atom in nine of ten, but about one magnetic run in fifty ended in another state."}, "notes": ["A learned potential took the relaxation's first steps, and DFT finished it. No distortion of lower symmetry was looked for, except any that an order of spins or orbitals brings, so the crystal may be unstable against one.", "The hull is built from a list of measured and predicted phases of these elements, in the same method. Most of those were relaxed by a learned potential and then loosely by DFT, which in a few left the potential's cell as it was.", "In our tests the cohesive energies of 22 transition metals missed by 0.4 eV per atom on average, and a compound carries its elements' errors in proportion.", "The states at the Fermi level are averaged over about 0.1 eV.", "A label such as La1 counts that element's sites, in the structure's order.", "The formation energy is relative to double hcp La, fcc Cu and diamond Si.", "Our list of phases has no other structure of this formula, so none was compared."], "values": {"formation_energy_eV_per_atom": -0.631, "energy_above_hull_meV_per_atom": 86, "cohesive_energy_eV_per_atom": 4.87, "band_gap_eV": 0.0, "states_at_fermi_level_per_eV_per_atom": 0.18, "unenhanced_sommerfeld_coefficient_mJ_per_K2_per_mol_of_atoms": 0.42, "density_g_per_cm3": 5.93, "volume_Å3_per_atom": 19.55, "magnetic_order": "none", "dimensions_of_bonding": 3, "is_polar": false, "nearest_neighbours_Å": {"Si–Si": 2.38, "Cu–Si": 2.43, "La–Si": 3.06}, "neighbours": {"La1": "9 Si (1 at 3.10, 4 at 3.12 and 4 at 3.24 Å), 4 Cu at 3.48 Å and 5 La (2 at 3.87, 1 at 3.92 and 2 at 3.94 Å)", "La2": "8 Si (2 at 3.06, 4 at 3.15 and 2 at 3.54 Å), 6 Cu (2 at 3.08 and 4 at 3.11 Å) and 3 La (1 at 3.92 and 2 at 3.94 Å)", "Cu": "4 Si (1 at 2.43, 2 at 2.64 and 1 at 2.77 Å), 1 Cu at 2.46 Å and 5 La (1 at 3.08, 2 at 3.11 and 2 at 3.48 Å) [2 more Cu at 3.46 Å]", "Si1": "6 Cu (4 at 2.64 and 2 at 2.77 Å) and 5 La (2 at 3.06, 1 at 3.10 and 2 at 3.54 Å)", "Si2": "2 Si at 2.38 Å, 1 Cu at 2.43 Å and 6 La (2 at 3.12, 2 at 3.15 and 2 at 3.24 Å)"}, "lowest_mixture_of_other_formulas": [{"formula": "La3Cu2Si4", "space_group": "C2/m", "share_of_atoms": 0.643, "formation_energy_eV_per_atom": -0.773, "structure_is_from": "Alexandria"}, {"formula": "LaCu2Si2", "space_group": "I4/mmm", "share_of_atoms": 0.357, "formation_energy_eV_per_atom": -0.615, "structure_is_from": "the Materials Project"}], "energy_above_that_mixture_meV_per_atom": 86}, "structure": {"cell": {"a": 4.447, "b": 18.252, "c": 6.745}, "sites": [["La", "4c", 0, 0.0518, 0.25], ["La", "4c", 0, 0.8368, 0.25], ["Cu", "8f", 0, 0.3181, 0.5674], ["Si", "4c", 0, 0.2214, 0.25], ["Si", "8f", 0, 0.4407, 0.0735]], "relaxed_in": "r²SCAN", "before_relaxation": {"source": "a calculated one from the Alexandria database", "space_group": "Cmcm", "cell": {"a": 4.441, "b": 18.261, "c": 6.756}, "sites": [["La", "4c", 0, 0.0517, 0.25], ["La", "4c", 0, 0.8383, 0.25], ["Cu", "8f", 0, 0.3165, 0.5652], ["Si", "4c", 0, 0.2219, 0.25], ["Si", "8f", 0, 0.4405, 0.073]]}}, "notes_on_the_results": {"notes": ["No lower state came from starting with parallel spins.", "It has no gap, as the valence and conduction bands overlap, by at least 0.55 eV."]}, "run_times": {"relaxation_and_ground_state": ["The learned potential PET-MAD, first guess at the structure, which DFT may not use (14 atoms): 9 s on 4 vCPUs (AMD EPYC).", "r²SCAN single point, 4 runs (14 atoms): from 14 s (120 k-points, light settings) to 47 s (120 k-points, spin-polarised, light settings) on 4 vCPUs, summing to 1.7 min.", "r²SCAN single point (14 atoms, 360 k-points): 12 s on 16 vCPUs (AMD EPYC).", "r²SCAN relaxation (14 atoms, 162 k-points, 6 steps): 15 s on 16 vCPUs (AMD EPYC).", "r²SCAN single point with band energies, 3 runs (14 atoms, 162 k-points): from 13 s (bands at 66 k-points) to 43 s (bands at 494 k-points) on 16 vCPUs (AMD EPYC), summing to 70 s.", "r²SCAN single point with band energies (14 atoms, 162 k-points, bands at 21 k-points): 25 s on 4 vCPUs (AMD EPYC).", "Together these used 35 vCPU-minutes."]}}